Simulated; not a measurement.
{"formula": "ZrFe4Sb", "space_group": "F-43m", "property": "Bader charges", "method": {"name": "r²SCAN, with Bader's analysis of the density", "program": "our DFT code", "known_error": "In our tests on over 100 crystals, our DFT code's and VASP's mean charges of an element differed by 0.01 e in the median, and by about 0.3 e at most, in perchlorates, where our DFT code's match a calculation with all the electrons."}, "notes": ["A Bader charge is not an oxidation state: in a salt it's usually smaller, and in an alloy it also counts how the atoms share the space.", "Our own script averages the atoms' charges, and gives any maximum of the density on a bond between two like atoms of a non-metal or metalloid to those atoms.", "Electrons between the atoms, as in an electride, count as an atom's unless the density has a maximum there.", "The values leave out spin–orbit coupling.", "The remaining notes are on the crystal's structure and ground state.", "r²SCAN puts the magnetic metals Cr, Fe and Co too low in energy beside many of their compounds, so one that has been made can seem unstable, most of all where that element is among its competing phases.", "r²SCAN can give a metal moments that are too large, or that the real one lacks, and can choose the wrong order."], "values": {"mean_charges_e": {"Zr": 1.42, "Fe": -0.23, "Sb": -0.51}, "mean_basin_volumes_Å3": {"Zr": 13.9, "Fe": 13.2, "Sb": 21.9}}, "structure": {"cell": {"a": 7.076}, "sites": [["Zr", "4a", 0, 0, 0], ["Fe", "16e", 0.6257, 0.6257, 0.6257], ["Sb", "4c", 0.25, 0.25, 0.25]], "relaxed_in": "r²SCAN", "starting_structure": "a calculated one from the Alexandria database"}, "ground_state": {"method": "r²SCAN", "program": "our DFT code", "energy_above_hull_meV_per_atom": 130, "magnetic_order": "ferrimagnetic"}, "run_times": {"this_property": ["Our DFT code, r²SCAN single point with Bader charges (6 atoms, 1,024 k-points, spin-polarised): 34 s on 4 vCPUs (AMD EPYC)."]}}